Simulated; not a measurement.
{"formula": "C4H12N6", "space_group": "P2_1/c", "property": "effective masses", "method": {"name": "r²SCAN+rVV10 without spin–orbit coupling or phonons, as the bare bands' conductivity masses, averaged over each edge's carriers at 300 K", "program": "The DFT code and BoltzTraP2 26.3.1"}, "notes": ["A carrier's mass is the harmonic mean over directions.", "The distance to the next band is the least at one k-point, among the states within 0.1 eV of the edge.", "Values are capped at 50 mₑ. A heavier mass is only rough, and the interpolation's noise can make it far too light.", "Coordinates of k are in the reciprocal axes of the conventional cell.", "The remaining notes are on the crystal's structure and ground state.", "In a crystal of molecules, the gap in r²SCAN+rVV10 was typically 35 to 45% narrower than by G₀W₀ in our tests."], "caution": "Some of these results are doubtful; see the notes after them.", "structure": {"cell": {"a": 6.168, "b": 4.774, "c": 12.529, "beta": 117.71}, "sites": [["C", "4e", 0.2096, 0.1873, 0.4611], ["C", "4e", 0.2821, 0.5971, 0.1326], ["H", "4e", -0.0002, 0.0398, 0.1041], ["H", "4e", 0.1523, 0.5687, 0.2561], ["H", "4e", 0.2603, 0.009, 0.4215], ["H", "4e", 0.3348, 0.769, 0.0903], ["H", "4e", 0.3745, 0.1925, 0.0184], ["H", "4e", 0.4459, 0.0264, 0.688], ["N", "4e", 0.0412, 0.1386, 0.8632], ["N", "4e", 0.1058, 0.0874, 0.5384], ["N", "4e", 0.1868, 0.7193, 0.2074]], "relaxed_in": "r²SCAN+rVV10", "starting_structure": "a measured one from the Crystallography Open Database"}, "values": {"electron_mass_mₑ": 1.7, "electron_masses_by_direction_mₑ": {"along b": 1.1, "at 13° from a": 1.6, "at 13° from the normal to the ab plane": 4.4}, "electron_density_of_states_mass_mₑ": 1.9, "effective_density_of_conduction_states_at_300_K_per_cm3": 6.5e+19, "conduction_bottom_at": "zone-boundary point k = (0.5, 0, 0)", "distance_to_the_next_conduction_band_eV": 0.0, "hole_mass_mₑ": 3.2, "hole_masses_by_direction_mₑ": {"along b": 1.4, "along a": 4.8, "normal to the ab plane": "over 50"}, "hole_density_of_states_mass_mₑ": 6.5, "effective_density_of_valence_states_at_300_K_per_cm3": 4.1e+20, "valence_top_at": "zone-boundary point k = (0.5, 0.5, −0.5)", "distance_to_the_next_valence_band_eV": 0.0}, "ground_state": {"method": "r²SCAN+rVV10", "program": "dft", "energy_above_hull_meV_per_atom": 281, "magnetic_order": "none"}, "notes_on_the_results": {"notes": ["Holes, whose edge lies at the zone-boundary point k = (0.5, 0.5, −0.5): 1.39 mₑ along b, 4.78 along a and 63 normal to the ab plane, with a harmonic mean of 3.17. Their density-of-states mass, with all bands and valleys, is 6.46 mₑ. Two bands meet at the edge, to within 5 meV.", "The remaining notes are on the crystal's structure and ground state.", "Its volume ends 6% smaller than in the measured structure from which it began. The calculation leaves out thermal and zero-point expansion."], "on_the_method": {"known_error": "We have no test on crystals of molecules or on bands as narrow as its holes', whose masses depend strongly on the functional, and whose real carriers often hop as small polarons."}}, "run_times": {"this_property": ["r²SCAN+rVV10 single point with band energies, 7 runs (44 atoms, 32 k-points): from 4 s (bands at 1 k-point) to 30 s (bands at 320 k-points) on 16 vCPUs, summing to 92 s.", "BoltzTraP2, band interpolation and Boltzmann transport (44 atoms, 6 bands, 559 irreducible k-points): 22 s on 4 vCPUs (AMD EPYC).", "Together these used 26 vCPU-minutes."]}}